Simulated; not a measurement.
{"formula": "CsPbPdCl6", "space_group": "C2", "property": "band gap", "method": {"name": "HSE06, without phonons or spin–orbit coupling", "program": "dft", "known_error": "In our one test on a magnet of a 4d or 5d metal HSE06's gap was about 2 eV wider than the measured one, and in 44 magnetic insulators of 3d metals it missed by 0.7 eV on average."}, "notes": ["The least direct gap is taken within one spin.", "Spin–orbit coupling, which is left out, may narrow this gap.", "In our tests on 186 insulators with lead, it took 0.3 eV off the gap in the median, and up to 1.4.", "HSE06's band edges were sought on its k-mesh, at points where the ground state's bands lie at or near their edges, and where its own levels pointed to a narrower gap. So a place that symmetry doesn't fix is usually taken from those bands, and is only rough.", "Coordinates of k are in the reciprocal axes of the conventional cell.", "The remaining notes are on the crystal's structure and ground state.", "r²SCAN+rVV10 can choose the wrong magnetic order, or give one to a crystal that really has none."], "caution": "The crystal's structure or ground state is in some doubt; see the notes after the results.", "values": {"band_gap_eV": 2.03, "gap_type": "between opposite spins", "valence_top_at": "near k = (0, 0.25, 0)", "conduction_bottom_at": "near k = (0.48, 0, −0.38)", "least_direct_gap_eV": 2.11, "least_direct_gap_at": "near k = (0.03, 0.56, 0.48)", "band_gap_with_spin_orbit_eV": null, "sizes_of_the_largest_moments_within_atomic_spheres_μB": {"Pd": 0.55, "Cl": 0.15}}, "structure": {"cell": {"a": 7.355, "b": 10.352, "c": 7.73, "beta": 96.18}, "sites": [["Cs", "2a", 0, 0, 0], ["Pb", "2b", 0, 0.6901, 0.5], ["Pd", "2b", 0, 0.301, 0.5], ["Cl", "4c", 0.1647, 0.4594, 0.6624], ["Cl", "4c", 0.1723, 0.1449, 0.6637], ["Cl", "4c", 0.2789, 0.7951, 0.7497]], "relaxed_in": "r²SCAN+rVV10", "starting_structure": "a calculated one from the Alexandria database"}, "ground_state": {"method": "r²SCAN+rVV10", "program": "dft", "energy_above_hull_meV_per_atom": 121, "band_gap_eV": 0.99, "band_gap_with_spin_orbit_eV": 0.98, "magnetic_order": "ferromagnetic", "kind_of_order_is_decided_in_this_method": false}, "notes_on_the_results": {"notes": ["The valence top is in the majority spin, and the conduction bottom in the other.", "HSE06 with spin–orbit coupling isn't set up here for magnets. The change that the coupling makes in r²SCAN+rVV10 would leave a gap of 2.02 eV, but what it does to this partly filled shell there needn't hold in HSE06.", "The remaining notes are on the crystal's structure and ground state.", "The crystal's relaxation moved far from the starting structure.", "The magnetic order is undecided, since the lowest states are too close to rank with confidence."]}, "run_times": {"this_property": ["HSE06 single point with band energies (9 atoms, 24 k-points, bands at 8 k-points, spin-polarised): 52 s on 16 vCPUs (Intel Xeon)."]}}